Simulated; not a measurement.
{"formula": "SbB2O4F", "space_group": "P3_2", "property": "surface energy and band edges", "of": {"face": "(1 1 -2 0)", "terminations": ["F (out of OF), with B (out of SbB2) at 0.73 Å, O at 1.47 Å, Sb at 1.56 Å, half a plane of O at 1.64 Å and O at 2.49 Å beneath it as cut", "F, with half a plane of O at 0.61 Å, B at 0.93 Å, BO at 1.20 Å, Sb at 1.32 Å, OF at 1.44 Å, SbB (out of SbB2) at 1.64 Å, O at 1.76 Å, O at 1.88 Å, O (out of OF) at 2.28 Å and 2 O at 2.45 Å beneath it as cut"]}, "method": {"name": "r²SCAN on a slab, with HSE06 for the band edges that are marked so", "program": "dft", "known_error": "In our tests on ten faces, ionisation energies were on average 0.4 eV off in HSE06 and 0.8 in r²SCAN, and up to 1.1 and 1.7 too low (MgO), and seven faces' affinities 0.3 and 0.4 eV off on average, and up to 0.9 and 1.2; the surface energy is untested."}, "notes": ["The band edges are the crystal's own, and leave out the face's states in the gap, which either side may hold.", "The cut isn't flat, but goes round some atoms.", "The cut breaks 8.0 Sb–O (2.18 to 2.51 Å) and 2.7 B–O (1.48 Å) bonds per nm², besides 2.7 Sb–O (2.81 Å) contacts, for the two new faces together.", "The slab's two sides differ, so its energy and stress are their means, and any pair of numbers is in the order of the terminations.", "The slab is bare and stoichiometric. A learned potential (PET-OMat) chose its cut and starting positions, from which r²SCAN relaxed it, with its middle held. A reconstruction may have been missed.", "The remaining notes are on the crystal's structure and ground state.", "The gap in r²SCAN is typically 20 to 30% too narrow, by our tests.", "With spin–orbit coupling a gap in r²SCAN is usually too narrow, so it needn't be nearer the real one than the gap without."], "caution": "Some of these results are doubtful; see the notes after them.", "values": {"mean_surface_energy_J_per_m2": 0.36, "ionisation_energy_eV": [7.45, 7.58], "electron_affinity_eV": [2.63, 2.76], "ionisation_energy_hse06_eV": [8.03, 8.15], "electron_affinity_hse06_eV": [2.35, 2.48], "empty_surface_states_below_conduction_bottom_eV": 0.82, "mean_tensile_surface_stress_averaged_over_directions_N_per_m": -0.2, "outer_atoms_move_out_from_slab_middle_A": [{"F": 0.36}, {"F": 0.01}]}, "structure": {"cell": {"a": 6.771, "c": 6.382}, "sites": [["Sb", "3a", 0.0338, 0.2754, 0], ["B", "3a", 0.0331, 0.3039, 0.4401], ["B", "3a", 0.5434, 0.3077, 0.993], ["O", "3a", 0.0711, 0.9003, 0.6349], ["O", "3a", 0.3132, 0.1435, 0.9247], ["O", "3a", 0.4546, 0.0521, 0.6129], ["O", "3a", 0.5547, 0.2884, 0.2202], ["F", "3a", 0.2252, 0.4737, 0.5441]], "relaxed_in": "r²SCAN", "starting_structure": "a guess, made by putting other elements into another crystal's structure, and relaxing or resizing it with learned potentials", "slab": {"atoms": 144, "thickness_A": 20.3, "surface_cell": {"a": 6.38, "b": 11.73, "gamma": 90.0}}}, "ground_state": {"method": "r²SCAN", "program": "dft", "energy_above_hull_meV_per_atom": 8, "magnetic_order": "none"}, "notes_on_the_results": {"notes": ["Relaxing moves F atoms by up to 1.6 Å, so the values are of a face that has rearranged, and may no longer end as it was cut.", "The surface energy isn't converged with thickness: a thinner slab gives 0.41 J/m².", "The values leave out spin–orbit coupling, which takes the crystal's gap from 4.82 to 4.68 eV, and can move both band edges."]}, "run_times": {"this_property": ["The learned potential PET-OMat, first guess at the structure, which DFT may not use (24 atoms): 10 s on 4 vCPUs (AMD EPYC).", "The learned potential PET-OMat, screening and relaxations of candidate slabs, 5 runs: from 2.8 min (at most 128 atoms, 1 face) to 12 min (at most 128 atoms, 12 faces) on 16 vCPUs (AMD EPYC), summing to 28 min.", "r²SCAN single point, 17 runs: from 12 s (96 atoms, 4 k-points, cell with vacuum) to 7.4 min (120 atoms, 48 k-points, cell with vacuum) on 16 vCPUs, summing to 32 min.", "r²SCAN single point, 5 runs: from 15 s (24 atoms, 36 k-points) to 43 s (48 atoms, 4 k-points, cell with vacuum) on 4 vCPUs (Intel Xeon), summing to 2.8 min.", "r²SCAN relaxation in a fixed cell, 4 runs (cell with vacuum): from 35 s (48 atoms, 9 k-points, 6 steps) to 3.9 min (144 atoms, 6 k-points, 8 steps) on 16 vCPUs (Intel Xeon), summing to 8.7 min.", "r²SCAN single point with band energies, 2 runs (cell with vacuum): 2.0 min (72 atoms, 12 k-points, bands at 20 k-points) and 5.4 min (144 atoms, 8 k-points, bands at 17 k-points) on 16 vCPUs (Intel Xeon).", "r²SCAN single point with band energies, 2 runs (24 atoms, bands at 1 k-point): 11 s (3×3×3 k-mesh) and 12 s (36 k-points) on 4 vCPUs (Intel Xeon).", "HSE06 single point with band energies (24 atoms, 3×3×3 k-mesh, bands at 3 k-points): 15 s on 16 vCPUs (AMD EPYC).", "HSE06 single point, 2 runs (4 k-points, cell with vacuum): 67 s (96 atoms) and 68 s (48 atoms) on 16 vCPUs.", "Together these used 21 vCPU-hours.", "These runs were for 5 cuts of its faces together."]}}